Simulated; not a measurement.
{"formula": "Y2IrP", "space_group": "Amm2", "property": "Bader charges", "method": {"name": "r²SCAN, with Bader's analysis of the density", "program": "our DFT code", "known_error": "In our tests on over 100 crystals, our DFT code's and VASP's mean charges of an element differed by 0.01 e in the median, and by about 0.3 e at most, in perchlorates, where our DFT code's match a calculation with all the electrons."}, "notes": ["A Bader charge is not an oxidation state: in a salt it's usually smaller, and in an alloy it also counts how the atoms share the space.", "Our own script averages the atoms' charges, and gives any maximum of the density on a bond between two like atoms of a non-metal or metalloid to those atoms.", "Electrons between the atoms, as in an electride, count as an atom's unless the density has a maximum there.", "The values leave out spin–orbit coupling."], "values": {"mean_charges_e": {"Y": 1.71, "Ir": -1.85, "P": -1.58}, "mean_basin_volumes_Å3": {"Y": 15.0, "Ir": 29.0, "P": 25.1}}, "structure": {"cell": {"a": 4.154, "b": 3.855, "c": 10.511}, "sites": [["Y", "2a", 0, 0, 0], ["Y", "2b", 0.5, 0, 0.2782], ["Ir", "2a", 0, 0, 0.7225], ["P", "2b", 0.5, 0, 0.5614]], "relaxed_in": "r²SCAN", "starting_structure": "a calculated one from the Alexandria database"}, "ground_state": {"method": "r²SCAN", "program": "our DFT code", "energy_above_hull_meV_per_atom": 104, "magnetic_order": "none"}, "run_times": {"this_property": ["Our DFT code, r²SCAN single point with Bader charges (4 atoms, 2,560 k-points): 33 s on 4 vCPUs (Intel Xeon)."]}}